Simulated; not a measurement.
{"formula": "Rb2(AsF6)Br", "space_group": "C2/m", "property": "band gap", "method": {"name": "HSE06, without phonons or spin–orbit coupling, but for the values that name the coupling", "program": "dft"}, "notes": ["HSE06's band edges were sought on its k-mesh, at points where the ground state's bands lie at or near their edges, and where its own levels pointed to a narrower gap. So a place that symmetry doesn't fix is usually taken from those bands, and is only rough.", "Coordinates of k are in the reciprocal axes of the conventional cell."], "structure": {"cell": {"a": 9.827, "b": 5.293, "c": 8.491, "beta": 109.56}, "sites": [["Rb", "4i", 0.2359, 0, 0.7134], ["As", "2a", 0, 0, 0], ["Br", "2d", 0, 0.5, 0.5], ["F", "4i", 0.1221, 0, 0.2046], ["F", "8j", 0.1005, 0.2321, 0.9454]], "relaxed_in": "r²SCAN", "starting_structure": "a calculated one from the Alexandria database"}, "values": {"band_gap_eV": 4.37, "gap_type": "indirect", "valence_top_at": "near k = (1, 0.34, −0.5)", "conduction_bottom_at": "Γ", "least_direct_gap_eV": 4.46, "least_direct_gap_at": "Γ", "band_gap_with_spin_orbit_eV": 4.29}, "ground_state": {"method": "r²SCAN", "program": "dft", "energy_above_hull_meV_per_atom": 24, "band_gap_eV": 3.49, "magnetic_order": "none"}, "notes_on_the_results": {"notes": ["The gap with spin–orbit coupling is HSE06's, less the 0.08 eV that the coupling takes from the gap in r²SCAN on this structure."], "on_the_method": {"known_error": "In our tests on ten ionic halides to which it gave 4 to 6 eV, HSE06 was 1.1 to 2.6 eV narrower than the measured band gap."}}, "run_times": {"this_property": ["HSE06 single point with band energies (10 atoms, 30 k-points, bands at 5 k-points): 16 s on 16 vCPUs (Intel Xeon).", "r²SCAN+SOC single point with band energies (10 atoms, 64 k-points, with a search for the band edges over many further k-points): 8 s on 16 vCPUs (AMD EPYC).", "Together these used 6.4 vCPU-minutes.", "Of these, the runs added for a study of the band edges with spin–orbit coupling (methods run: r²SCAN+SOC) used 2.1 vCPU-minutes.", "A calculation may also rest on runs that weren't added for it."]}}